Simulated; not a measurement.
{"material": "amorphous Sr₀.₈Si₀.₂O₁.₂ on monolayer MoS₂", "family": "amorphous insulators on monolayer channels", "design": {"channel": "MoS2", "host": "Sr", "guest": "Si", "share": 0.2, "nitrogen": 0}, "what": "one periodic stack of amorphous Sr₀.₈Si₀.₂O₁.₂ and monolayer MoS₂, with two interfaces", "formula": "Mo12Sr40H8O64S24Si10", "method": "A stack is periodic, with one perfect trigonal prismatic sheet of 12 formula units between the two faces of a film of the insulator. The film was melted and quenched alone by the learned potential PET-MAD, with every mass set to 25 u, and four hydrogens on each face, which extra anions balance (two H₂O in an oxide). Restraints kept it within 21 Å, the anions apart, and each hydrogen on an anion near its face. That potential, with D3's dispersion, laid the sheet on the film and set the stack's height. Then r²SCAN+rVV10 relaxed its atoms for up to about eight steps at Γ, and r²SCAN at one other k-point lined up the sheet and the film's middle by the potentials at their atoms. The insulator's edges are medians over 6 cells of the glass alone, which PET-MAD quenched and r²SCAN relaxed. They are from PBE0 with 1/ε∞ of exact exchange, in one snapshot of PET-MAD's zero-point and 300 K vibrations. The sheet is cut from the 2H crystal, as r²SCAN+rVV10 relaxes that. Its edges are the free sheet's in HSE06, each moved as spin–orbit coupling moves r²SCAN's. The code is our DFT code, but for the crystal, the spin–orbit shifts and the glass's ε∞, which are VASP's.", "check_against_measurements": {"summary": "This method failed its check, against 20 barriers for holes by photoemission on MoS₂ and WS₂ of one or more layers. A change of insulator was 1.31 eV off (root mean square), where 0.5 was allowed and predicting no change gives 1.28. The values were 1.0 eV off, and the worst, one each of TiO₂ and ZnO, 2.5 eV. Three changes of channel on silica were 0.95 eV off, against 0.57. Six conduction edges by internal photoemission were from 0.4 eV too low to 1.4 eV too high. These figures are from before hydrogen was tethered to the anions in the melt. The channel's gap, which the barrier for electrons subtracts, is unchecked, as are the density, the permittivity and the bonds.", "properties": {}}, "caveats": ["The barriers rest on the dipoles of the film's faces, which the potential and the assumed amount of hydrogen set, and the standard errors leave that out. The potential feels no long-range field, and nothing keeps a film unpolarised. So a stack's barriers are for the film's middle, between faces whose own can differ by 2 eV. An insulator that is grown on a sheet may meet it quite differently, and its screening of the sheet's gap isn't included.", "A stack has a gap if r²SCAN gives it over 0.3 eV at its one k-point. The others are averaged in, and the mean is unsound if they are the majority.", "By our own rule, a cell is partly crystallised if its cations' strongest Bragg peak is over half a perfect crystal's. Glassy ones have 0.15 to 0.4 of it, and some lie between.", "The hybrid's gaps of these glasses can miss those of real films by about 2 eV either way. Silica's is 9.9 eV against a measured 8.9 (Afanas'ev and Stesmans, 2000).", "The quick quench leaves defects in some films, such as molecules of water, or silicon with under four anions."], "this_stack": {"electron_barrier_ev": null, "hole_barrier_ev": null, "r2scan_gap_at_one_k_point_ev": 0.099}, "mean_of_all_stacks": {"electron_barrier_ev": null, "hole_barrier_ev": null, "percent_with_a_gap": 6.25}, "partly_crystallised": false, "strongest_bragg_peak_of_the_cations": 0.305, "closest_pair_across_without_hydrogen": {"atoms": "S–O", "angstrom": 2.87}, "hydrogens_on_no_anion": 0, "oxygens_with_two_or_more_hydrogens": 0, "silicons_with_under_four_anions": 0, "quench_ps": 14.7, "structure_from_learned_potential": {"lattice_angstrom": [[11.0, 0.0, 0.0], [-5.5, 9.526, 0.0], [0.0, 0.0, 26.542]], "sites_fractional": [["Mo", 0.1608, 0.6598, 0.0472], ["S", 0.828, 0.3257, 0.9892], ["S", 0.8293, 0.3281, 0.1059], ["Mo", 0.3273, 0.9935, 0.0478], ["S", 0.9951, 0.6604, 0.988], ["S", 0.9948, 0.661, 0.1056], ["Mo", 0.1604, 0.1597, 0.0466], ["S", 0.8279, 0.8289, 0.989], ["S", 0.826, 0.8254, 0.1039], ["Mo", 0.3275, 0.4931, 0.0466], ["S", 0.9937, 0.1597, 0.989], ["S", 0.9955, 0.1602, 0.1058], ["Mo", 0.4955, 0.8272, 0.0472], ["S", 0.1611, 0.4928, 0.989], ["S", 0.1625, 0.494, 0.1058], ["Mo", 0.4926, 0.326, 0.0471], ["S", 0.1621, 0.9937, 0.9884], ["S", 0.1599, 0.9937, 0.1056], ["Mo", 0.6598, 0.6598, 0.0458], ["S", 0.3273, 0.3261, 0.9881], ["S", 0.3262, 0.3265, 0.1052], ["Mo", 0.8276, 0.9944, 0.0475], ["S", 0.4938, 0.6608, 0.9879], ["S", 0.4939, 0.6583, 0.1045], ["Mo", 0.6611, 0.1597, 0.0479], ["S", 0.3283, 0.8278, 0.9889], ["S", 0.3279, 0.8266, 0.106], ["Mo", 0.8295, 0.4945, 0.0467], ["S", 0.494, 0.1601, 0.9897], ["S", 0.4938, 0.1609, 0.1064], ["Mo", 0.9947, 0.8265, 0.0466], ["S", 0.6606, 0.492, 0.988], ["S", 0.6615, 0.4937, 0.1042], ["Mo", 0.9956, 0.3267, 0.0475], ["S", 0.662, 0.9954, 0.9893], ["S", 0.6615, 0.9933, 0.1065], ["O", 0.9711, 0.5381, 0.3437], ["Si", 0.5834, 0.0234, 0.851], ["Sr", 0.9787, 0.3874, 0.4231], ["Sr", 0.8102, 0.1581, 0.7273], ["O", 0.8493, 0.5216, 0.2285], ["O", 0.5301, 0.3092, 0.6444], ["O", 0.0295, 0.57, 0.6286], ["Sr", 0.3601, 0.1178, 0.8711], ["O", 0.9649, 0.1845, 0.2538], ["Sr", 0.1958, 0.7462, 0.573], ["O", 0.358, 0.4256, 0.7059], ["Si", 0.0153, 0.1358, 0.4727], ["O", 0.5541, 0.1094, 0.6996], ["Sr", 0.2364, 0.4427, 0.5235], ["O", 0.5914, 0.9025, 0.4985], ["O", 0.8291, 0.0335, 0.6515], ["O", 0.0823, 0.0538, 0.5029], ["Si", 0.1326, 0.6647, 0.3555], ["Sr", 0.4493, 0.2652, 0.74], ["O", 0.8785, 0.8314, 0.2191], ["O", 0.5416, 0.7404, 0.2225], ["O", 0.114, 0.9977, 0.8337], ["O", 0.1443, 0.2828, 0.4465], ["Si", 0.6102, 0.2168, 0.6515], ["O", 0.9571, 0.0423, 0.7642], ["Sr", 0.8326, 0.3039, 0.2709], ["O", 0.6021, 0.1381, 0.8926], ["O", 0.4164, 0.3599, 0.5312], ["Sr", 0.0284, 0.1358, 0.3376], ["O", 0.3224, 0.8228, 0.6522], ["Sr", 0.3254, 0.1897, 0.4587], ["O", 0.1492, 0.0361, 0.6231], ["Sr", 0.8352, 0.3314, 0.8656], ["O", 0.8352, 0.7544, 0.8714], ["O", 0.408, 0.4126, 0.2352], ["O", 0.0182, 0.259, 0.8637], ["O", 0.371, 0.0172, 0.4995], ["Sr", 0.6171, 0.5288, 0.4832], ["O", 0.1393, 0.803, 0.3836], ["Sr", 0.354, 0.1394, 0.5775], ["O", 0.7038, 0.5893, 0.3076], ["Sr", 0.425, 0.3104, 0.3134], ["O", 0.4894, 0.3806, 0.409], ["O", 0.9245, 0.1876, 0.506], ["Sr", 0.6887, 0.9059, 0.4101], ["O", 0.2063, 0.6056, 0.3941], ["O", 0.4285, 0.9593, 0.8267], ["O", 0.8059, 0.4117, 0.5354], ["O", 0.8348, 0.493, 0.8089], ["Si", 0.6573, 0.1526, 0.3722], ["O", 0.6492, 0.7163, 0.5466], ["Sr", 0.216, 0.5651, 0.6742], ["O", 0.5419, 0.6941, 0.3419], ["Si", 0.6967, 0.7076, 0.3424], ["Sr", 0.6504, 0.5408, 0.8284], ["O", 0.4025, 0.7009, 0.5611], ["Sr", 0.8815, 0.0039, 0.8544], ["O", 0.9328, 0.0288, 0.4258], ["Si", 0.931, 0.5507, 0.5074], ["O", 0.1589, 0.6719, 0.7559], ["O", 0.5928, 0.1329, 0.5984], ["Sr", 0.5561, 0.899, 0.6263], ["O", 0.7372, 0.6955, 0.4021], ["Sr", 0.7285, 0.46, 0.3794], ["Sr", 0.449, 0.4855, 0.6161], ["O", 0.9871, 0.8236, 0.7576], ["Sr", 0.3976, 0.8435, 0.7474], ["O", 0.0308, 0.3634, 0.7244], ["Sr", 0.6434, 0.5762, 0.2163], ["O", 0.4176, 0.6295, 0.7739], ["Sr", 0.9763, 0.8204, 0.4437], ["O", 0.7751, 0.3287, 0.6627], ["O", 0.525, 0.9939, 0.383], ["O", 0.2152, 0.7217, 0.3013], ["O", 0.0769, 0.5437, 0.5069], ["O", 0.7115, 0.2462, 0.4235], ["O", 0.881, 0.5549, 0.4503], ["O", 0.7939, 0.1451, 0.3509], ["O", 0.5185, 0.695, 0.6815], ["Si", 0.0724, 0.99, 0.7746], ["Sr", 0.3489, 0.8351, 0.4446], ["Sr", 0.3871, 0.9788, 0.3002], ["O", 0.4601, 0.6407, 0.4716], ["Sr", 0.1283, 0.8578, 0.6801], ["Sr", 0.8041, 0.5414, 0.6115], ["Sr", 0.3535, 0.4979, 0.3973], ["O", 0.2074, 0.0749, 0.7375], ["O", 0.0833, 0.5515, 0.8741], ["Sr", 0.9247, 0.9242, 0.5838], ["O", 0.885, 0.7542, 0.6482], ["Sr", 0.1812, 0.2038, 0.2239], ["O", 0.2366, 0.3604, 0.3265], ["Sr", 0.6473, 0.1471, 0.5084], ["Si", 0.4784, 0.579, 0.7281], ["O", 0.2327, 0.0753, 0.2888], ["Sr", 0.7894, 0.8216, 0.7096], ["Sr", 0.7549, 0.9578, 0.2503], ["O", 0.6101, 0.2311, 0.3307], ["O", 0.6196, 0.5724, 0.7407], ["O", 0.1881, 0.3842, 0.6099], ["Sr", 0.9363, 0.3193, 0.5991], ["Sr", 0.1718, 0.4696, 0.7999], ["Sr", 0.0394, 0.7241, 0.8324], ["O", 0.6086, 0.8935, 0.8748], ["O", 0.9563, 0.6978, 0.533], ["O", 0.6059, 0.0766, 0.2413], ["Si", 0.5301, 0.7438, 0.5205], ["O", 0.82, 0.864, 0.3245], ["Sr", 0.9212, 0.5248, 0.7256], ["Sr", 0.3392, 0.5738, 0.2751], ["O", 0.4621, 0.3145, 0.8258], ["O", 0.7182, 0.0907, 0.8131], ["Sr", 0.1189, 0.2011, 0.6799], ["Sr", 0.975, 0.7498, 0.2832], ["H", 0.5824, 0.0706, 0.2061], ["H", 0.8917, 0.5335, 0.1958], ["H", 0.5124, 0.7528, 0.1897], ["H", 0.9128, 0.8448, 0.1852], ["H", 0.5391, 0.8285, 0.8977], ["H", 0.1359, 0.5636, 0.9042], ["H", 0.8269, 0.7442, 0.9073], ["H", 0.0749, 0.2989, 0.8932]]}, "structure_after_r2scan": {"lattice_angstrom": [[11.0, 0.0, 0.0], [-5.5, 9.526, 0.0], [0.0, 0.0, 26.542]], "sites_fractional": [["Mo", 0.0824, 0.6239, 0.0481], ["S", 0.75, 0.2909, 0.99], ["S", 0.7493, 0.2907, 0.1076], ["Mo", 0.2488, 0.9569, 0.0482], ["S", 0.9158, 0.6233, 0.989], ["S", 0.916, 0.6247, 0.1067], ["Mo", 0.0815, 0.1232, 0.0478], ["S", 0.7473, 0.7902, 0.9894], ["S", 0.7475, 0.7894, 0.1063], ["Mo", 0.2483, 0.4565, 0.0481], ["S", 0.9143, 0.1232, 0.9891], ["S", 0.9149, 0.1226, 0.107], ["Mo", 0.4156, 0.7907, 0.0481], ["S", 0.0813, 0.4561, 0.9898], ["S", 0.0823, 0.4572, 0.1073], ["Mo", 0.4147, 0.2894, 0.0482], ["S", 0.0821, 0.9569, 0.989], ["S", 0.0821, 0.9571, 0.1067], ["Mo", 0.581, 0.6228, 0.0478], ["S", 0.2485, 0.2898, 0.9891], ["S", 0.2481, 0.2896, 0.1069], ["Mo", 0.7475, 0.9569, 0.0481], ["S", 0.4147, 0.6236, 0.989], ["S", 0.4146, 0.6228, 0.1066], ["Mo", 0.5828, 0.1242, 0.0484], ["S", 0.2491, 0.7906, 0.9892], ["S", 0.249, 0.7904, 0.107], ["Mo", 0.7496, 0.4571, 0.0483], ["S", 0.416, 0.1233, 0.9896], ["S", 0.4151, 0.1234, 0.1072], ["Mo", 0.915, 0.7901, 0.0477], ["S", 0.5822, 0.456, 0.9892], ["S", 0.5813, 0.456, 0.1065], ["Mo", 0.9153, 0.2899, 0.0487], ["S", 0.5815, 0.9583, 0.9894], ["S", 0.5819, 0.957, 0.1071], ["O", 0.9868, 0.5002, 0.3427], ["Si", 0.6182, 0.0629, 0.8504], ["Sr", 0.001, 0.3831, 0.4258], ["Sr", 0.8372, 0.1957, 0.7284], ["O", 0.8669, 0.508, 0.2279], ["O", 0.549, 0.3308, 0.6439], ["O", 0.0564, 0.6092, 0.6291], ["Sr", 0.3924, 0.1537, 0.8653], ["O", 0.9769, 0.1691, 0.2562], ["Sr", 0.2245, 0.7661, 0.5664], ["O", 0.3809, 0.4729, 0.7099], ["Si", 0.035, 0.1326, 0.472], ["O", 0.583, 0.1403, 0.7], ["Sr", 0.2452, 0.4319, 0.5249], ["O", 0.6368, 0.9058, 0.5164], ["O", 0.8599, 0.0776, 0.6504], ["O", 0.1011, 0.0453, 0.499], ["Si", 0.1436, 0.6378, 0.3516], ["Sr", 0.4799, 0.3074, 0.7382], ["O", 0.8933, 0.8257, 0.2192], ["O", 0.5624, 0.7277, 0.2209], ["O", 0.143, 0.0309, 0.8327], ["O", 0.1624, 0.274, 0.4427], ["Si", 0.6389, 0.2485, 0.652], ["O", 0.9878, 0.0773, 0.7632], ["Sr", 0.8456, 0.2904, 0.2713], ["O", 0.629, 0.1704, 0.894], ["O", 0.4255, 0.3516, 0.53], ["Sr", 0.0373, 0.1286, 0.3422], ["O", 0.3505, 0.8677, 0.6437], ["Sr", 0.342, 0.1765, 0.4617], ["O", 0.1768, 0.0789, 0.6241], ["Sr", 0.8684, 0.3717, 0.8658], ["O", 0.8676, 0.7936, 0.873], ["O", 0.4293, 0.3966, 0.2345], ["O", 0.0505, 0.2966, 0.8656], ["O", 0.3881, 0.0007, 0.5037], ["Sr", 0.6354, 0.5156, 0.484], ["O", 0.139, 0.7729, 0.3784], ["Sr", 0.383, 0.145, 0.5812], ["O", 0.7187, 0.5744, 0.3099], ["Sr", 0.4413, 0.2885, 0.3139], ["O", 0.5057, 0.3624, 0.4089], ["O", 0.9635, 0.1954, 0.5107], ["Sr", 0.6892, 0.8815, 0.4162], ["O", 0.2279, 0.5915, 0.3909], ["O", 0.4688, 0.0019, 0.8221], ["O", 0.832, 0.4205, 0.5365], ["O", 0.87, 0.534, 0.8087], ["Si", 0.6672, 0.1263, 0.3714], ["O", 0.6482, 0.6779, 0.5508], ["Sr", 0.2461, 0.6013, 0.6695], ["O", 0.5719, 0.6979, 0.3399], ["Si", 0.72, 0.6969, 0.3448], ["Sr", 0.6853, 0.5857, 0.8243], ["O", 0.4164, 0.6904, 0.5642], ["Sr", 0.9165, 0.0437, 0.8532], ["O", 0.9342, 0.0254, 0.4282], ["Si", 0.9543, 0.5533, 0.5051], ["O", 0.1972, 0.7086, 0.7519], ["O", 0.6304, 0.1659, 0.5993], ["Sr", 0.5858, 0.9284, 0.6216], ["O", 0.7436, 0.6768, 0.4052], ["Sr", 0.746, 0.4409, 0.3782], ["Sr", 0.4674, 0.4993, 0.6158], ["O", 0.0169, 0.8578, 0.7554], ["Sr", 0.435, 0.8865, 0.7421], ["O", 0.059, 0.4012, 0.7232], ["Sr", 0.6713, 0.5678, 0.2192], ["O", 0.4695, 0.6753, 0.783], ["Sr", 0.9866, 0.8118, 0.44], ["O", 0.8002, 0.367, 0.6647], ["O", 0.5287, 0.9741, 0.3865], ["O", 0.2278, 0.6987, 0.298], ["O", 0.103, 0.5508, 0.5037], ["O", 0.7377, 0.2238, 0.4213], ["O", 0.8967, 0.5429, 0.4481], ["O", 0.7851, 0.0976, 0.3451], ["O", 0.5403, 0.7453, 0.6876], ["Si", 0.1027, 0.0239, 0.7732], ["Sr", 0.345, 0.8097, 0.4439], ["Sr", 0.4029, 0.9561, 0.2999], ["O", 0.4867, 0.6612, 0.4704], ["Sr", 0.1536, 0.8907, 0.6764], ["Sr", 0.8329, 0.5822, 0.6065], ["Sr", 0.3768, 0.4863, 0.3981], ["O", 0.2402, 0.1106, 0.7375], ["O", 0.1214, 0.5932, 0.8737], ["Sr", 0.9589, 0.9779, 0.5827], ["O", 0.9141, 0.7969, 0.6434], ["Sr", 0.1945, 0.192, 0.2299], ["O", 0.2601, 0.3449, 0.3253], ["Sr", 0.6703, 0.1434, 0.509], ["Si", 0.5095, 0.624, 0.7311], ["O", 0.2376, 0.0423, 0.2879], ["Sr", 0.8194, 0.8596, 0.707], ["Sr", 0.7619, 0.94, 0.2611], ["O", 0.6207, 0.209, 0.3313], ["O", 0.6492, 0.6084, 0.7356], ["O", 0.2045, 0.4045, 0.6116], ["Sr", 0.9517, 0.3376, 0.6027], ["Sr", 0.2099, 0.5121, 0.7968], ["Sr", 0.0712, 0.7614, 0.8307], ["O", 0.6342, 0.926, 0.8728], ["O", 0.9817, 0.7044, 0.5268], ["O", 0.6154, 0.0558, 0.2409], ["Si", 0.5497, 0.7361, 0.5259], ["O", 0.8572, 0.849, 0.3295], ["Sr", 0.9542, 0.5613, 0.7237], ["Sr", 0.3641, 0.5636, 0.276], ["O", 0.5, 0.3571, 0.8244], ["O", 0.7607, 0.1412, 0.8164], ["Sr", 0.1451, 0.2367, 0.6823], ["Sr", 0.0156, 0.7741, 0.2847], ["H", 0.5936, 0.0381, 0.2056], ["H", 0.9214, 0.5277, 0.1975], ["H", 0.5322, 0.747, 0.1894], ["H", 0.9268, 0.8507, 0.1853], ["H", 0.5556, 0.8346, 0.8645], ["H", 0.1788, 0.6096, 0.9031], ["H", 0.8486, 0.7778, 0.9085], ["H", 0.1181, 0.35, 0.8913]]}, "definitions": "The barrier for holes is the channel's valence edge less the insulator's, and that for electrons is the insulator's conduction edge less the channel's. By our own rule, the glass's valence edge passes over one filled level for every 20 anions, which in oxides usually puts it 0.2 to 0.7 eV under the highest, and with nitrogen can put it further. Its conduction edge passes over up to as many empty levels that are spread over fewer than ten atoms.", "notes_on_the_results": {"why_null": "Most of this design's stacks have no gap, so charge can cross their interfaces and pin the line-up. The mean barriers are left null, as are those of each stack with no gap."}, "run_times": ["r²SCAN and HSE06 on the channel in our DFT code, 2 runs (3 to 12 atoms): 8 to 30 s each on 16 vCPUs (AMD EPYC, Intel Xeon).", "melt, quench and vibrations of the glass with PET-MAD, 6 runs (99 atoms): 1,245 to 2,985 s each on 4 vCPUs (AMD EPYC).", "r²SCAN relaxation of the glass in our DFT code, 6 runs (99 atoms): 154 to 745 s each on 16 vCPUs (AMD EPYC, Intel Xeon).", "levels of the glass in our DFT code, once with HSE06 and twice with dielectric-dependent PBE0, 6 runs (99 atoms): 181 to 401 s each on 16 vCPUs (AMD EPYC, Intel Xeon).", "melt and quench of the film with PET-MAD, 16 runs (122 atoms): 2,081 to 2,317 s each on 4 vCPUs (AMD EPYC).", "relaxation of the sheet on the film with PET-MAD and D3, 16 runs (158 atoms): 270 to 605 s each on 4 vCPUs (AMD EPYC, Intel Xeon).", "r²SCAN+rVV10 relaxation of the stack in our DFT code, 16 runs (158 atoms): 66 to 121 s each on 16 vCPUs (AMD EPYC, Intel Xeon)."]}